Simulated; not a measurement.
{"formula": "Sc6In2C", "space_group": "Fm-3m", "property": "magnetic ground state among collinear orders", "method": {"name": "r²SCAN", "program": "dft", "known_error": "On metals with no moment on V to Ni or in an f shell in our tests, it told rightly whether a magnet has a net moment or is an antiferromagnet in 4 of 7, gave moments to 7 of 18 that have no magnetic order, and made weak magnets' moments several times too large. Its competing phases and elements may have used any of our builds. Put on one zero, their energies agreed within 0.13 meV per atom in nine of ten, but about one magnetic run in fifty ended in another state."}, "notes": ["The moments are spins alone, and a site's is that within a sphere whose radius is about 0.4 of its atom's shortest bond.", "The polarisation is averaged over about 0.1 eV."], "caution": "Some of these results are doubtful; see the notes after them.", "values": {"magnetic_order": "ferromagnetic", "kind_of_order_is_decided_in_this_method": true, "net_moment_μB_per_formula_unit": 1.36, "magnetisation_T": 0.084, "site_moments_μB": {"Sc": 0.11, "C": -0.06}, "spin_polarisation_at_fermi_level_percent": 29, "list_of_orders": [{"order": "parallel spins", "energy_meV_per_magnetic_atom": -4.4}, {"order": "no moments", "energy_meV_per_magnetic_atom": 0}]}, "structure": {"cell": {"a": 9.085}, "sites": [["Sc", "24e", 0.2448, 0, 0], ["In", "8c", 0.25, 0.25, 0.25], ["C", "4a", 0, 0, 0]], "relaxed_in": "r²SCAN", "starting_structure": "a calculated one from the Alexandria database"}, "ground_state": {"method": "r²SCAN", "program": "dft", "energy_above_hull_meV_per_atom": 13}, "notes_on_the_results": {"notes": ["By their coarse meshes of k-points, the list's energies can be several meV off.", "DFT often gives a metal weak moments that the real one lacks, so this one's may not be real.", "This is the lowest state found from seven collinear starts. The list's distances and energies, per Sc, are from rougher runs with fewer k-points, on the structure relaxed from parallel spins. With the full k-points, and relaxed only where that promised a gain, the best other state lies 5.0 meV per Sc higher."]}}